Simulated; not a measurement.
{"formula": "Y2MnNi3Ge4", "space_group": "P-4m2", "property": "magnetic moments under pressure", "method": {"name": "r²SCAN, from cells of slightly less and more volume with the shape and atoms relaxed, at 0 K", "program": "dft", "known_error": "In our tests of r²SCAN on three strongly magnetic metals, the net moment's fall with pressure was within 12% of the measured one in two of them, but three times too small in YFe₂, and in 29 crystals whose d ln m/d ln V was 1 or more, another meta-GGA found no magnetic order in half, and typically differed by a factor of two in the rest."}, "notes": ["The remaining notes are on the crystal's structure and ground state.", "r²SCAN can give a metal moments that are too large, or that the real one lacks, and can choose the wrong order."], "caution": "The crystal's structure or ground state is in some doubt; see the notes after the results.", "values": {"log_moment_slope_with_log_volume": 0.75, "hydrostatic_bulk_modulus_GPa": 119}, "structure": {"cell": {"a": 4.008, "c": 10.12}, "sites": [["Y", "2g", 0, 0.5, 0.2589], ["Mn", "1a", 0, 0, 0], ["Ni", "1b", 0.5, 0.5, 0], ["Ni", "2g", 0, 0.5, 0.6235], ["Ge", "1c", 0.5, 0.5, 0.5], ["Ge", "1d", 0, 0, 0.5], ["Ge", "2g", 0, 0.5, 0.8548]], "relaxed_in": "r²SCAN", "starting_structure": "a calculated one from the Alexandria database"}, "ground_state": {"method": "r²SCAN", "program": "dft", "energy_above_hull_meV_per_atom": 1, "magnetic_order": "antiferromagnetic"}, "notes_on_the_results": {"notes": ["With 2% less and more volume (steps of 0.02 in ln V), and the shape and atoms relaxed, in the same magnetic order, the pressure changes by +2.48 and −2.27 GPa, which is a bulk modulus of 119 GPa. Each 1% of volume changes a by 0.37% and c by 0.27%.", "The integral of the spin density's size, which is 0.45 μB per atom, changes by −1.55% when squeezed and by +1.45% when stretched, so d ln m/d ln V is 0.75.", "The remaining notes are on the crystal's structure and ground state.", "In its magnetic order, a distortion shifts atoms by up to 0.01 Å, which is averaged out in the structure that is given."]}, "run_times": {"this_property": ["r²SCAN relaxation in a fixed cell, 6 runs (20 atoms, 280 k-points, spin-polarised): from 66 s (1 step) to 3.9 min (4 steps) on 16 vCPUs, summing to 12 min."]}}